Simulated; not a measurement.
{"formula": "TaNi2Ru", "space_group": "P4/mmm", "property": "orbital make-up of the electronic states", "method": {"name": "r²SCAN, with Löwdin's projections of the states", "program": "our DFT code", "known_error": "In our tests on 61 crystals, our DFT code and VASP agreed within 0.05 eV on a centre and 1 point on a share nine times in ten, but another choice of orbitals often changes a share by 10 to 60% of itself, and typically moves a centre by 0.1 eV, or by 0.3 for an early metal's d and 0.7 for a metal's p."}, "notes": ["Our DFT code projects the states on free atoms' orbitals, made orthogonal by Löwdin's method, and our own script averages over energy, so counts and shares are approximate.", "A shell's centre is the mean energy of the middle 80% of its filled states, over all its element's atoms, and its marks are the means around their 10% and 90% points. Its count includes its share of the bonds, so a formally empty shell has one too.", "Energies are from the Fermi level, and states are counted down to −12 eV, or −17 for Ta 5d. A shell may have gaps between its marks, so its centre is a mean and needn't be a level. Weight in a distant band can pull a mark far out, and the centre too.", "Densities of states are of both spins, and are converged to about 5%, except beside narrow peaks and in dips. Those at the Fermi level are averaged over about 0.1 eV, so beside a steep edge they take in its tail.", "The rest of the states lies in shells that aren't named, such as most elements' outer s, or in no orbital, as between the atoms. Most metals' empty p shells aren't projected on, so their neighbours' counts and shares take in part of that weight.", "These states are calculated without spin–orbit coupling, which would split Ta 5d."], "caution": "The crystal's structure or ground state is in some doubt; see the notes after the results.", "values": {"filled_shells": {"Ta 5d": {"electrons_per_atom": 3.9, "centre_eV": -3.39, "lower_mark_eV": -5.4, "upper_mark_eV": -1.1}, "Ni 3d": {"electrons_per_atom": 8.8, "centre_eV": -2.2, "lower_mark_eV": -4.0, "upper_mark_eV": -0.9}, "Ru 4d": {"electrons_per_atom": 7.4, "centre_eV": -2.85, "lower_mark_eV": -5.1, "upper_mark_eV": -0.6}}, "states_at_the_fermi_level_per_eV_per_atom": 0.64, "mean_states_per_eV_per_atom_in_ranges_from_the_fermi_level": {"−1.5 to 0 eV": 1.27, "−0.3 to 0 eV": 0.75, "0 to 0.3 eV": 0.57, "0 to 1.5 eV": 0.54}, "shares_at_the_fermi_level_percent": {"Ni 3d": 62, "Ru 4d": 25, "Ta 5d": 7, "the rest": 6}, "states_at_the_fermi_level_per_eV_per_atom_of_its_element": {"Ta 5d": 0.19, "Ni 3d": 0.79, "Ru 4d": 0.64}}, "structure": {"cell": {"a": 3.67, "c": 3.826}, "sites": [["Ta", "1a", 0, 0, 0], ["Ni", "2e", 0, 0.5, 0.5], ["Ru", "1c", 0.5, 0.5, 0]], "relaxed_in": "r²SCAN", "starting_structure": "a calculated one, made by putting other elements into a structure from the Materials Project or the Crystallography Open Database and relaxing it with the learned potential PET-OMat"}, "ground_state": {"method": "r²SCAN", "program": "our DFT code", "energy_above_hull_meV_per_atom": 0, "magnetic_order": "ferromagnetic", "kind_of_order_is_decided_in_this_method": false}, "notes_on_the_results": {"notes": ["Within 1.5 eV of the Fermi level the density of states, per eV and atom and averaged over about 0.1 eV, is highest (2.08) at −1.40 eV. Within 1.5 eV of the Fermi level it is lowest (0.14) at +0.55 eV.", "The remaining notes are on the crystal's structure and ground state.", "The magnetic order is undecided, since the lowest states are too close to rank with confidence. DFT often gives a metal weak moments that the real one lacks, so this one's may not be real."]}, "run_times": {"this_property": ["Our DFT code, r²SCAN single point with density of states (4 atoms, 900 k-points, 5,508-point k-mesh for the density of states, spin-polarised): 96 s on 4 vCPUs (AMD EPYC)."]}}